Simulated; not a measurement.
{"formula": "Fe6GeSi", "space_group": "P4/mmm", "property": "Raman spectrum", "method": {"name": "harmonic modes at Γ, from force constants by displacements in r²SCAN", "program": "The DFT code, with our own scripts for the modes and their symmetries", "known_error": "In our tests on 8 metals, half of 23 measured Raman lines were met within 2.1%, but three were 13 to 15% off."}, "notes": ["The lines' areas aren't calculated.", "Scattering by magnons is left out.", "The k-points can move a metal's low modes far: in our tests a denser mesh raised one by half in one metal, and made a large imaginary one real in another.", "The remaining notes are on the crystal's structure and ground state.", "r²SCAN puts the magnetic metals Cr, Fe and Co too low in energy beside many of their compounds, so one that has been made can seem unstable, most of all where that element is among its competing phases.", "r²SCAN can give a metal moments that are too large, or that the real one lacks, and can choose the wrong order."], "caution": "Some of these results are doubtful; see the notes after them.", "values": {"lines_allowed_by_symmetry": 4, "strongest_line_cm-1": null, "strongest_line_percent_of_area": null, "strongest_line_efficiency_1e-9_per_cm_per_sr": null, "total_efficiency_1e-9_per_cm_per_sr": null, "lines": [{"frequency_cm-1": 211, "symmetry": "B1g", "kinetic_energy_and_motion": "Fe 100%"}, {"frequency_cm-1": 215, "symmetry": "Eg", "kinetic_energy_and_motion": "Fe 100%"}, {"frequency_cm-1": 222, "symmetry": "A1g", "kinetic_energy_and_motion": "Fe 100%"}, {"frequency_cm-1": 238, "symmetry": "Eg", "kinetic_energy_and_motion": "Fe 100%"}], "optical_modes_by_where_symmetry_allows_them": {"Raman": "A1g + B1g + 2Eg", "infrared": "4A2u + 5Eu", "neither Raman nor infrared": "B2u"}}, "structure": {"cell": {"a": 4.167, "c": 5.363}, "sites": [["Fe", "1a", 0, 0, 0], ["Fe", "1d", 0.5, 0.5, 0.5], ["Fe", "4i", 0, 0.5, 0.2419], ["Ge", "1b", 0, 0, 0.5], ["Si", "1c", 0.5, 0.5, 0]], "relaxed_in": "r²SCAN", "starting_structure": "a calculated one from the Open Quantum Materials Database"}, "ground_state": {"method": "r²SCAN", "program": "dft", "energy_above_hull_meV_per_atom": 40, "magnetic_order": "ferromagnetic"}, "notes_on_the_results": {"notes": ["In r²SCAN the crystal has no gap, so any laser would be in resonance.", "A separate calculation of its harmonic spectrum, by frozen waves, found no imaginary mode at its own wavevectors.", "The remaining notes are on the crystal's structure and ground state.", "Another structure of this formula, one built by analogy with a form of Ni₆GeSi, in space group P4/mmm too but with its atoms arranged differently, lies 32 meV per atom below the crystal."]}, "run_times": {"this_property": ["r²SCAN finite-difference Γ-point phonons with their ground state (8 atoms, 972 k-points, spin-polarised): 5.4 min on 16 vCPUs (Intel Xeon)."]}}